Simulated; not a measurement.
{"formula": "Mg14ZrNi", "space_group": "P-6m2", "property": "Bader charges", "method": {"name": "r²SCAN, with Bader's analysis of the density", "program": "our DFT code", "known_error": "In our tests on over 100 crystals, our DFT code's and VASP's mean charges of an element differed by 0.01 e in the median, and by about 0.3 e at most, in perchlorates, where our DFT code's match a calculation with all the electrons."}, "notes": ["Sites are numbered by element in the order of the structure's list, and are given only where an element's atoms differ by 0.05 e or more.", "A Bader charge is not an oxidation state: in a salt it's usually smaller, and in an alloy it also counts how the atoms share the space.", "Our own script averages the atoms' charges, and gives any maximum of the density on a bond between two like atoms of a non-metal or metalloid to those atoms.", "Electrons between the atoms, as in an electride, count as an atom's unless the density has a maximum there."], "caution": "The crystal's structure or ground state is in some doubt; see the notes after the results.", "values": {"mean_charges_e": {"Mg": 0.65, "Zr": -5.87, "Ni": -3.18}, "charges_of_unlike_sites_e": {"Mg1": -0.13, "Mg2": 0.87, "Mg3": 0.33, "Mg4": 0.95}, "mean_basin_volumes_Å3": {"Mg": 15.4, "Zr": 79.7, "Ni": 44.9}}, "structure": {"cell": {"a": 6.284, "c": 9.931}, "sites": [["Mg", "2g", 0, 0, 0.2373], ["Mg", "3j", 0.8271, 0.1729, 0], ["Mg", "3k", 0.8367, 0.1633, 0.5], ["Mg", "6n", 0.4919, 0.5081, 0.2627], ["Zr", "1c", "1/3", "2/3", 0], ["Ni", "1d", "1/3", "2/3", 0.5]], "relaxed_in": "r²SCAN", "starting_structure": "a calculated one from the Alexandria database"}, "ground_state": {"method": "r²SCAN", "program": "our DFT code", "energy_above_hull_meV_per_atom": 109, "magnetic_order": "none"}, "notes_on_the_results": {"notes": ["The remaining notes are on the crystal's structure and ground state.", "Another structure of this formula, one from the Materials Project in space group Amm2, lies 10 meV per atom below the crystal."]}, "run_times": {"this_property": ["Our DFT code, r²SCAN single point with Bader charges (16 atoms, 847 k-points): 59 s on 16 vCPUs (Intel Xeon)."]}}